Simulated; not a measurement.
{"formula": "SrCa5Se6", "space_group": "C2/m", "property": "phonon spectrum", "method": {"name": "harmonic phonons by finite displacements in r²SCAN+rVV10", "program": "The DFT code for the forces and phonopy 4.13 for the interpolation, with our own scripts for the force constants and sums", "known_error": "In our tests of r²SCAN on insulators without moments, the highest optical frequency at Γ, without any longitudinal shift, was typically 1.3% from the measured one (91 crystals) and the entropy at 298 K 1.2% (62), with nine in ten within about 6 and 4%, but one soft polar mode was 30% too low."}, "notes": ["The force constants are from frozen waves at 6 distinct wavevectors, on a superlattice that is at least 14 Å across.", "The LO–TO splitting is from Born charges and ε∞ found by perturbation theory with r²SCAN.", "The optical frequencies at Γ are without the shift of the longitudinal modes.", "The sums over the modes are given whether or not the crystal survives to each temperature, and leave out anharmonicity and thermal expansion.", "An instability between the calculated wavevectors could be missed, as could a weak one to a uniform strain.", "The Debye temperature is that of a Debye spectrum with the same mean frequency, and can lie far from the usual one, which rests on the sound waves.", "The dispersion's lines are in the reciprocal axes of the conventional cell, and run from Γ up to the wave that doubles the primitive cell. A point with * is interpolated, which is least sure for the lowest branches, and can make a real mode imaginary. At ζ = 0 the longitudinal modes have their shift for that direction.", "Wavevectors q are in the reciprocal axes of the conventional cell. After ≡ comes the shortest equivalent one.", "The remaining notes are on the crystal's structure and ground state.", "The gap in r²SCAN+rVV10 is typically 20 to 30% too narrow, by our tests."], "structure": {"cell": {"a": 7.308, "b": 12.658, "c": 7.307, "beta": 109.48}, "sites": [["Sr", "2a", 0, 0, 0], ["Ca", "2d", 0, 0.5, 0.5], ["Ca", "4g", 0, 0.333, 0], ["Ca", "4h", 0, 0.1658, 0.5], ["Se", "4i", 0.256, 0, 0.7452], ["Se", "8j", 0.2447, 0.3295, 0.7458]], "relaxed_in": "r²SCAN+rVV10", "starting_structure": "a calculated one from the Alexandria database"}, "values": {"has_imaginary_modes": false, "highest_frequency_cm-1": 264, "optical_frequencies_at_gamma_cm-1": [102, 105, 105, 113, 114, 114, 115, 117, 122, 127, 131, 140, 143, 144, 147, 148, 153, 158, 161, 163, 173, 175, 176, 179, 181, 185, 186, 192, 198, 208, 208, 211, 248], "highest_longitudinal_frequency_at_gamma_cm-1": 264, "frequencies_at_zone_boundary_cm-1": {"q = (1, 0, 0) ≡ (0, 1, 0)": [63, 68, 80, 81, 87, 90, 106, 110, 114, 115, 115, 117, 122, 123, 124, 132, 144, 146, 146, 155, 159, 161, 166, 173, 178, 179, 182, 185, 186, 186, 192, 208, 209, 233, 248, 250], "q = (1/2, 1/2, 0)": [66, 72, 83, 87, 90, 100, 102, 105, 114, 119, 120, 121, 124, 126, 129, 129, 133, 138, 157, 161, 163, 164, 168, 173, 176, 179, 181, 183, 188, 189, 201, 205, 209, 220, 232, 246], "q = (1/2, 1/2, 1/2)": [71, 78, 79, 80, 85, 88, 90, 93, 108, 113, 120, 123, 124, 130, 133, 141, 143, 144, 145, 158, 160, 161, 168, 174, 178, 179, 179, 181, 182, 191, 196, 205, 216, 226, 233, 249], "q = (0, 0, 1/2)": [73, 73, 77, 77, 99, 105, 106, 109, 109, 114, 115, 115, 115, 121, 133, 139, 144, 144, 152, 156, 162, 163, 164, 168, 175, 181, 182, 186, 187, 190, 196, 206, 206, 214, 246, 263], "q = (1, 0, 1/2) ≡ (0, 1, 1/2)": [76, 77, 84, 84, 91, 95, 96, 97, 102, 102, 115, 122, 125, 135, 138, 139, 147, 148, 152, 156, 164, 167, 168, 170, 174, 178, 179, 183, 187, 188, 204, 210, 216, 218, 220, 230]}, "dispersion_cm-1": {"(ζ, 0, 0)": {"ζ = 0": [0, 0, 0, 102, 105, 106, 113, 114, 114, 115, 117, 122, 127, 131, 140, 143, 144, 147, 148, 153, 160, 161, 163, 173, 175, 176, 181, 185, 186, 191, 198, 205, 208, 211, 248, 261], "ζ = 1/2*": [75, 75, 79, 80, 95, 96, 100, 105, 111, 111, 113, 115, 120, 130, 137, 139, 146, 146, 153, 156, 161, 163, 169, 170, 175, 176, 182, 182, 190, 192, 200, 202, 213, 215, 225, 254], "ζ = 1": [63, 68, 80, 81, 87, 90, 106, 110, 114, 115, 115, 117, 122, 123, 124, 132, 144, 146, 146, 155, 159, 161, 166, 173, 178, 179, 182, 185, 186, 186, 192, 208, 209, 233, 248, 250]}, "(0, ζ, 0)": {"ζ = 0": [0, 0, 0, 102, 105, 106, 113, 114, 114, 115, 117, 122, 127, 131, 141, 143, 144, 147, 148, 153, 158, 161, 163, 173, 176, 179, 181, 185, 186, 192, 192, 208, 208, 211, 248, 260], "ζ = 1/2*": [34, 45, 62, 90, 91, 102, 107, 111, 115, 116, 118, 120, 121, 129, 136, 137, 144, 149, 149, 151, 154, 163, 169, 174, 176, 178, 179, 185, 188, 188, 189, 203, 221, 228, 238, 257], "ζ = 1": [63, 68, 80, 81, 87, 90, 106, 110, 114, 115, 115, 117, 122, 123, 124, 132, 144, 146, 146, 155, 159, 161, 166, 173, 178, 179, 182, 185, 186, 186, 192, 208, 209, 233, 248, 250]}, "(0, 0, ζ)": {"ζ = 0": [0, 0, 0, 103, 105, 105, 113, 114, 114, 115, 117, 122, 127, 131, 140, 143, 144, 147, 148, 153, 158, 161, 163, 173, 175, 178, 181, 185, 186, 191, 198, 207, 208, 211, 242, 264], "ζ = 1/4*": [39, 39, 57, 102, 102, 103, 107, 108, 114, 114, 115, 119, 119, 136, 138, 140, 141, 147, 152, 155, 158, 161, 162, 171, 176, 178, 183, 186, 186, 189, 199, 205, 207, 214, 244, 263], "ζ = 1/2": [73, 73, 77, 77, 99, 105, 106, 109, 109, 114, 115, 115, 115, 121, 133, 139, 144, 144, 152, 156, 162, 163, 164, 168, 175, 181, 182, 186, 187, 190, 196, 206, 206, 214, 246, 263]}}, "density_of_states": {"bin_width_cm-1": 20, "percent_of_modes": [0, 1, 2, 5, 10, 15, 13, 12, 15, 14, 5, 5, 3, 0]}, "mean_frequency_cm-1": 148, "mean_frequency_by_element_cm-1": {"Sr": 129, "Ca": 175, "Se": 129}, "debye_temperature_of_the_mean_frequency_K": 284, "widest_gap_cm-1": 0, "zero_point_energy_meV_per_atom": 27.6, "vibrational_free_energy_meV_per_atom": {"50 K": 27, "100 K": 23, "200 K": 3, "298 K": -29, "600 K": -169, "1000 K": -415}, "vibrational_entropy_J_per_K_mol_atoms": {"50 K": 3.3, "100 K": 12.0, "200 K": 26.1, "298 K": 35.4, "600 K": 52.4, "1000 K": 65.0}, "isochoric_heat_capacity_J_per_K_mol_atoms": {"50 K": 7.8, "100 K": 17.2, "200 K": 22.5, "298 K": 23.8, "600 K": 24.7, "1000 K": 24.8}, "isochoric_specific_heat_at_298_K_J_per_g_K": 0.375, "mean_on_site_force_constant_N_per_m": {"Sr": 96, "Ca": 77, "Se": 85}, "rms_displacement_along_one_axis_at_298_K_Å": {"Sr": 0.091, "Ca": 0.097, "Se": 0.091}, "rms_displacement_along_one_axis_at_0_K_Å": {"Sr": 0.042, "Ca": 0.052, "Se": 0.043}, "rms_displacement_by_axis_at_298_K_Å": {"Sr": {"a": 0.091, "b": 0.091, "c": 0.091}, "Ca": {"a": 0.097, "b": 0.097, "c": 0.097}, "Se": {"a": 0.091, "b": 0.091, "c": 0.091}}}, "ground_state": {"method": "r²SCAN+rVV10", "program": "dft", "energy_above_hull_meV_per_atom": 8, "magnetic_order": "none"}, "notes_on_the_results": {"notes": ["The zone's boundary is listed only where a wave doubles the cell. The softest mode there has 55% of its kinetic energy on Se, 27% on Sr and 17% on Ca. Sr moves furthest.", "The spectrum has no gap wider than 6 cm⁻¹."]}, "run_times": {"this_property": ["r²SCAN+rVV10 single point (12 atoms, 4×4×4 k-mesh): 25 s on 4 vCPUs (AMD EPYC).", "r²SCAN+rVV10 single point, 98 runs: from 10 s (12 atoms, 4×4×4 k-mesh) to 31 s (24 atoms, 32 k-points) on 16 vCPUs, summing to 28 min.", "r²SCAN DFPT permittivity and Born charges with their ground state (12 atoms, 36 k-points, further k-points of its own for the field's response): 31 s on 16 vCPUs (AMD EPYC).", "phonopy, phonon spectrum and thermal properties from given force constants (12 atoms): 3 s on 4 vCPUs (AMD EPYC).", "phonopy, phonon density of states from given force constants (12 atoms): 2 s on 4 vCPUs (AMD EPYC).", "phonopy, phonon dispersion from given force constants (12 atoms): 2 s on 4 vCPUs (AMD EPYC).", "Together these used 7.7 vCPU-hours."]}}